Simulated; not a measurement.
{"formula": "Dy2Pd2In", "space_group": "P4/mbm", "property": "orbital make-up of the electronic states", "method": {"name": "r²SCAN, with Löwdin's projections of the states", "program": "our DFT code", "known_error": "In our tests on 61 crystals, our DFT code and VASP agreed within 0.05 eV on a centre and 1 point on a share nine times in ten, but another choice of orbitals often changes a share by 10 to 60% of itself, and typically moves a centre by 0.1 eV, or by 0.3 for an early metal's d and 0.7 for a metal's p."}, "notes": ["Our DFT code projects the states on free atoms' orbitals, made orthogonal by Löwdin's method, and our own script averages over energy, so counts and shares are approximate.", "A shell's centre is the mean energy of the middle 80% of its filled states, over all its element's atoms, and its marks are the means around their 10% and 90% points. Its count includes its share of the bonds, so a formally empty shell has one too.", "Energies are from the Fermi level, and states are counted down to −12 eV, or −17 for Dy 5d, In 5s and In 5p. A shell may have gaps between its marks, so its centre is a mean and needn't be a level. Weight in a distant band can pull a mark far out, and the centre too.", "Densities of states are of both spins, and are converged to about 5%, except beside narrow peaks and in dips. Those at the Fermi level are averaged over about 0.1 eV, so beside a steep edge they take in its tail.", "The rest of the states lies in shells that aren't named, such as most elements' outer s, or in no orbital, as between the atoms. Most metals' empty p shells aren't projected on, so their neighbours' counts and shares take in part of that weight.", "The d shell of Dy is wide enough to take in part of the neighbours' states, so its weight in the filled states and at the Fermi level can be too high.", "These states are calculated without spin–orbit coupling, which would split In 5p.", "The remaining notes are on the crystal's structure and ground state.", "Dy is calculated as trivalent, with its 4f electrons held in the core, so their moment and levels are left out. Its PAW file is pslibrary's, regenerated with an added f projector that was set by agreement with VASP."], "caution": "The crystal's structure or ground state is in some doubt; see the notes after the results.", "structure": {"cell": {"a": 7.695, "c": 3.665}, "sites": [["Dy", "4g", 0.1741, 0.6741, 0], ["Pd", "4h", 0.3724, 0.8724, 0.5], ["In", "2b", 0, 0, 0.5]], "relaxed_in": "r²SCAN", "starting_structure": "a calculated one from the Materials Project"}, "values": {"filled_shells": {"Dy 5d": {"electrons_per_atom": 2.0, "centre_eV": -2.48, "lower_mark_eV": -4.9, "upper_mark_eV": -0.3}, "Pd 4d": {"electrons_per_atom": 9.3, "centre_eV": -3.45, "lower_mark_eV": -4.3, "upper_mark_eV": -2.4}, "In 5s": {"electrons_per_atom": 1.2, "centre_eV": -5.68, "lower_mark_eV": -7.1, "upper_mark_eV": -1.9}, "In 5p": {"electrons_per_atom": 2.3, "centre_eV": -2.21, "lower_mark_eV": -4.7, "upper_mark_eV": -0.3}}, "states_at_the_fermi_level_per_eV_per_atom": 0.5, "mean_states_per_eV_per_atom_in_ranges_from_the_fermi_level": {"−1.5 to 0 eV": 0.48, "−0.3 to 0 eV": 0.56, "0 to 0.3 eV": 0.49, "0 to 1.5 eV": 0.52}, "shares_at_the_fermi_level_percent": {"Dy 5d": 49, "In 5p": 24, "Pd 4d": 10, "In 5s": 1, "the rest": 17}, "states_at_the_fermi_level_per_eV_per_atom_of_its_element": {"Dy 5d": 0.61, "Pd 4d": 0.12, "In 5s": 0.036, "In 5p": 0.59}}, "ground_state": {"method": "r²SCAN", "program": "our DFT code", "energy_above_hull_meV_per_atom": 0, "magnetic_order_without_4f_moments": "none"}, "notes_on_the_results": {"notes": ["Within 1.5 eV of the Fermi level the density of states, per eV and atom and averaged over about 0.1 eV, is highest (0.68) at +0.35 eV. Within 1.5 eV of the Fermi level it is lowest (0.36) at the upper end of that range.", "The remaining notes are on the crystal's structure and ground state.", "Learned potentials relaxed some other structures of this formula and put them higher, and DFT didn't calculate them, so one may still be lower."]}, "run_times": {"this_property": ["Our DFT code, r²SCAN single point with density of states (10 atoms, 250 k-points, 1,458-point k-mesh for the density of states): 22 s on 16 vCPUs (AMD EPYC)."]}}